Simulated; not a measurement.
{"formula": "NaAg2LaCl6", "space_group": "R-3", "property": "spin–orbit splittings at the band edges", "method": {"name": "r²SCAN with spin–orbit coupling", "program": "dft", "known_error": "In our tests on 11 semiconductors with no atom heavier than tellurium, r²SCAN's split-off energies were typically 5% under the measured ones (in Carrier and Wei, arXiv:cond-mat/0403409), while its gaps are usually too narrow, and its spin splittings have had only one test against measurement (Sakano et al., arXiv:1205.3005)."}, "notes": ["The bands, and so the gap, were made self-consistent with spin–orbit coupling, with no atom moved.", "The crystal has an inversion, which with time reversal keeps every level twofold, so no band's spins are split.", "Coordinates of k are in the reciprocal axes of the conventional cell.", "The remaining notes are on the crystal's structure and ground state.", "r²SCAN+rVV10 puts Cu's and Ag's filled d levels too high, so such a compound's gap is typically 1 to 2 eV too narrow, and can close."], "values": {"r²SCAN_gap_without_the_coupling_eV": 3.85, "r²SCAN_gap_with_the_coupling_eV": 3.77, "valence_top_at": "near k = (0, 0, 0.75)", "conduction_bottom_at": "near k = (0, 0, 0.75)", "valence_spin_splitting_meV": 0, "valence_spin_splitting_coefficient_α_eV_Å": 0, "conduction_spin_splitting_meV": 0, "conduction_spin_splitting_coefficient_α_eV_Å": 0}, "structure": {"cell": {"a": 6.86, "c": 19.33}, "sites": [["Na", "3a", 0, 0, 0], ["Ag", "6c", 0, 0, 0.1812], ["La", "3b", 0, 0, 0.5], ["Cl", "18f", 0.0027, 0.3217, 0.0857]], "relaxed_in": "r²SCAN+rVV10", "starting_structure": "a calculated one from the Alexandria database"}, "ground_state": {"method": "r²SCAN+rVV10", "program": "dft", "energy_above_hull_meV_per_atom": 73, "magnetic_order": "none"}, "notes_on_the_results": {"notes": ["Without the coupling, neither edge is a threefold level that lies clear of the other bands, so no split-off energy is given.", "The remaining notes are on the crystal's structure and ground state.", "The crystal's relaxation began in space group P1 with 10 atoms in the primitive cell, and ended within 0.03 Å of the higher symmetry of space group R-3."]}, "run_times": {"this_property": ["r²SCAN single point (10 atoms, 48 k-points): 19 s on 4 vCPUs (Intel Xeon).", "r²SCAN single point (10 atoms, 168 k-points): 21 s on 16 vCPUs (Intel Xeon).", "r²SCAN single point with band energies, 2 runs (10 atoms, 48 k-points): 10 s (bands at 113 k-points) and 13 s (bands at 70 k-points) on 16 vCPUs.", "r²SCAN+SOC single point with band energies (10 atoms, 48 k-points, with a search for the band edges over many further k-points): 36 s on 16 vCPUs (Intel Xeon).", "Together these used 23 vCPU-minutes."]}}